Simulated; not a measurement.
{"formula": "Cs2CO3", "space_group": "P2_1/c", "property": "band gap under pressure", "method": {"name": "r²SCAN, from cells of slightly less and more volume with the shape and atoms relaxed, at 0 K", "program": "dft", "known_error": "In our tests of r²SCAN on nine mostly stiff crystals without moments, the gap's dE/d ln V was on average 1.0 eV from the measured one and its dE/dP 7 meV per GPa, though a soft crystal's error per GPa can be many times that."}, "notes": ["The remaining notes are on the crystal's structure and ground state.", "The gap in r²SCAN is typically 20 to 30% too narrow, by our tests."], "values": {"gap_slope_with_pressure_meV_per_GPa": 211, "gap_slope_with_log_volume_eV": -4.45, "least_direct_gap_slope_with_log_volume_eV": -4.8, "hydrostatic_bulk_modulus_GPa": 21.1}, "structure": {"cell": {"a": 6.105, "b": 10.106, "c": 8.301, "beta": 97.15}, "sites": [["Cs", "4e", 0.2453, 0.1976, 0.4857], ["Cs", "4e", 0.2528, 0.5886, 0.3324], ["C", "4e", 0.2675, 0.5708, 0.7389], ["O", "4e", 0.1331, 0.606, 0.8395], ["O", "4e", 0.2458, 0.044, 0.1688], ["O", "4e", 0.4252, 0.6487, 0.7073]], "relaxed_in": "r²SCAN", "starting_structure": "a calculated one from the Materials Project"}, "ground_state": {"method": "r²SCAN", "program": "dft", "energy_above_hull_meV_per_atom": 0, "band_gap_eV": 3.99, "magnetic_order": "none"}, "notes_on_the_results": {"notes": ["With 2% less and more volume (steps of 0.02 in ln V), and the shape and atoms relaxed, the pressure changes by +0.44 and −0.40 GPa, which is a bulk modulus of 21.1 GPa. Each 1% of volume changes a by 0.26%, b by 0.09% and c by 0.61%, and the angles too.", "The r²SCAN gap changes by +88 meV when squeezed and by −90 meV when stretched, so dE/d ln V is −4.45 eV and dE/dP is 210.5 meV per GPa.", "The least direct gap changes by +95 meV when squeezed and by −97 meV when stretched, so its dE/d ln V is −4.80 eV and its dE/dP is 227.1 meV per GPa."]}, "run_times": {"this_property": ["r²SCAN relaxation in a fixed cell, 9 runs (24 atoms, 80 k-points): from 16 s (1 step) to 37 s (6 steps) on 16 vCPUs (AMD EPYC), summing to 4.5 min.", "r²SCAN single point with band energies, 3 runs (24 atoms, 24 k-points, bands at 74 k-points): 17 to 22 s each on 16 vCPUs (AMD EPYC), summing to 59 s.", "Together these used 87 vCPU-minutes."]}}